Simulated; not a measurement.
{"formula": "Rb2BiTe2", "space_group": "Cmc2_1", "property": "orbital make-up of the electronic states", "method": {"name": "r²SCAN+rVV10, with Löwdin's projections of the states", "program": "our DFT code", "known_error": "In our tests on 61 crystals, our DFT code and VASP agreed within 0.05 eV on a centre and 1 point on a share nine times in ten, but another choice of orbitals often changes a share by 10 to 60% of itself, and typically moves a centre by 0.1 eV, or by 0.3 for an early metal's d and 0.7 for a metal's p."}, "notes": ["Our DFT code projects the states on free atoms' orbitals, made orthogonal by Löwdin's method, and our own script averages over energy, so counts and shares are approximate.", "A shell's centre is the mean energy of the middle 80% of its filled states, over all its element's atoms, and its marks are the means around their 10% and 90% points. Its count includes its share of the bonds, so a formally empty shell has one too.", "Energies are from the valence-band top, and states are counted down to −17 eV. A shell may have gaps between its marks, so its centre is a mean and needn't be a level. Weight in a distant band can pull a mark far out, and the centre too.", "The shares of the highest filled and the lowest empty state are means over any states that are degenerate with them. Those within 0.3 eV can differ, since a flatter band nearby can outweigh that state.", "The rest of the states lies in shells that aren't named, such as most elements' outer s, or in no orbital, as between the atoms. Most metals' empty p shells aren't projected on, so their neighbours' counts and shares take in part of that weight.", "These states are calculated without spin–orbit coupling, which would split Bi 6p, Rb 4p and Te 5p, and could mix or swap the make-up of the band edges.", "The remaining notes are on the crystal's structure and ground state.", "The ground state's two gaps alone don't show whether spin–orbit coupling has inverted the bands.", "Without spin–orbit coupling, the gap in r²SCAN+rVV10 of a compound of Pb, Bi or Po can be far wider than the real one, as it is in PbTe and Bi₂Te₃.", "With spin–orbit coupling a gap in r²SCAN+rVV10 is usually too narrow, unless the bands are inverted, so it needn't be nearer the real one than the gap without.", "r²SCAN+rVV10 can choose the wrong magnetic order, or give one to a crystal that really has none."], "values": {"filled_shells": {"Rb 4p": {"electrons_per_atom": 6.0, "centre_eV": -11.35, "lower_mark_eV": -11.5, "upper_mark_eV": -11.1}, "Bi 6s": {"electrons_per_atom": 1.9, "centre_eV": -10.34, "lower_mark_eV": -12.0, "upper_mark_eV": -5.2}, "Bi 6p": {"electrons_per_atom": 2.9, "centre_eV": null, "lower_mark_eV": null, "upper_mark_eV": -0.4}, "Te 5s": {"electrons_per_atom": 1.8, "centre_eV": -10.01, "lower_mark_eV": -11.7, "upper_mark_eV": -8.4}, "Te 5p": {"electrons_per_atom": 4.8, "centre_eV": -1.45, "lower_mark_eV": -3.2, "upper_mark_eV": -0.5}}, "shares_within_0.3_eV_of_the_valence_band_top_percent": {"Te 5p": 50, "Bi 6p": 45, "Bi 6s": 1, "the rest": 4}, "shares_within_0.3_eV_of_the_conduction_band_bottom_percent": {"Bi 6p": 61, "Te 5p": 31, "the rest": 8}, "shares_of_the_highest_filled_state_percent": {"Te 5p": 50, "Bi 6p": 46, "Bi 6s": 1, "the rest": 4}, "shares_of_the_lowest_empty_state_percent": {"Bi 6p": 53, "Te 5p": 31, "the rest": 16}}, "structure": {"cell": {"a": 4.576, "b": 13.237, "c": 13.995}, "sites": [["Rb", "4a", 0, 0.0632, 0], ["Rb", "4a", 0, 0.3153, 0.2063], ["Bi", "4a", 0, 0.3669, 0.8668], ["Te", "4a", 0, 0.0295, 0.2526], ["Te", "4a", 0, 0.2243, 0.4937]], "relaxed_in": "r²SCAN+rVV10", "starting_structure": "a calculated one from the Alexandria database"}, "ground_state": {"method": "r²SCAN+rVV10", "program": "our DFT code", "energy_above_hull_meV_per_atom": 77, "magnetic_order": "antiferromagnetic"}, "notes_on_the_results": {"notes": ["Part of Bi 6p lies far down, among the s bands, which pull its lower mark down to −6.3 eV, and can pull its centre too, which comes out at −2.25 eV, so neither is given as a value.", "The highest energy at which Rb 4p holds most of the states is −10.94 eV, with no empty range between that and the next filled states."]}, "run_times": {"this_property": ["Our DFT code, r²SCAN+rVV10 single point with density of states (20 atoms, 60 k-points, 252-point k-mesh for the density of states, spin-polarised): 25 min on 16 vCPUs (Intel Xeon)."]}}